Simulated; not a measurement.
{"formula": "Pr3NbO4Cl6", "space_group": "P6_3/m", "property": "surface energy and band edges", "of": {"face": "(1 0 -1 0)", "termination": "Cl, with Cl at 1.92 Å beneath it as cut"}, "method": {"name": "r²SCAN on a slab, with HSE06 for the band edges that are marked so", "program": "our DFT code", "known_error": "In our tests on ten faces, ionisation energies were on average 0.4 eV off in HSE06 and 0.8 in r²SCAN, and up to 1.1 and 1.7 too low (MgO), and seven faces' affinities 0.3 and 0.4 eV off on average, and up to 0.9 and 1.2; the surface energy is untested."}, "notes": ["The band edges are the crystal's own, and leave out the face's states in the gap.", "The cut isn't flat, but goes round some atoms.", "The cut breaks 11.8 Pr–Cl (3.02 to 3.27 Å) bonds per nm², for the two new faces together.", "The band edges leave out the 4f levels of Pr, which may really lie in the gap and set the ionisation energy or the affinity.", "The slab is bare and stoichiometric. A learned potential (PET-OMat) chose its cut and starting positions, from which r²SCAN relaxed it, with its middle held. A reconstruction may have been missed.", "The remaining notes are on the crystal's structure and ground state.", "Pr is calculated as trivalent, with its 4f electrons held in the core, so their moment and levels are left out. Its PAW file is pslibrary's, regenerated with an added f projector that was set by agreement with VASP.", "Pr's filled 4f level can really lie above the anions' bands, and narrow the gap greatly.", "The gap in r²SCAN is usually too narrow, unless a real 4f level lies inside it."], "structure": {"cell": {"a": 12.829, "c": 3.978}, "sites": [["Pr", "6h", 0.3966, 0.115, 0.25], ["Nb", "2c", "1/3", "2/3", 0.25], ["O", "2d", "2/3", "1/3", 0.25], ["O", "6h", 0.2012, 0.6925, 0.25], ["Cl", "6h", 0.1018, 0.2479, 0.25], ["Cl", "6h", 0.4445, 0.3734, 0.25]], "relaxed_in": "r²SCAN", "starting_structure": "a calculated one from the Materials Project", "slab": {"atoms": 56, "thickness_A": 22.2, "surface_cell": {"a": 3.98, "b": 12.83, "gamma": 90.0}}}, "values": {"surface_energy_J_per_m2": 0.31, "ionisation_energy_eV": 8.7, "electron_affinity_eV": 5.11, "ionisation_energy_hse06_eV": 9.3, "electron_affinity_hse06_eV": 4.82, "gap_at_face_eV": 3.28, "filled_surface_states_above_valence_top_eV": 0.3, "tensile_surface_stress_averaged_over_directions_N_per_m": 0.4, "outer_atoms_move_out_from_slab_middle_A": {"Cl": -0.07}}, "ground_state": {"method": "r²SCAN", "program": "our DFT code", "energy_above_hull_meV_per_atom": 9, "magnetic_order_without_4f_moments": "none"}, "run_times": {"this_property": ["The learned potential PET-OMat, first guess at the structure, which DFT may not use (28 atoms): 10 s on 4 vCPUs (AMD EPYC).", "The learned potential PET-OMat, screening and relaxations of candidate slabs, 4 runs: from 2.9 min (at most 128 atoms, 1 face) to 11 min (at most 128 atoms, 9 faces) on 16 vCPUs (AMD EPYC), summing to 25 min.", "Our DFT code, r²SCAN relaxation in a fixed cell, 5 runs (cell with vacuum): from 24 s (56 atoms, 10 k-points, 8 steps) to 47 s (84 atoms, 5 k-points, 6 steps) on 16 vCPUs, summing to 2.9 min.", "Our DFT code, r²SCAN single point, 6 runs (cell with vacuum): from 11 s (28 atoms, 12 k-points) to 41 s (84 atoms, 6 k-points) on 16 vCPUs (AMD EPYC), summing to 2.4 min.", "Our DFT code, r²SCAN single point, 4 runs (28 atoms): from 17 s (4 k-points, cell with vacuum) to 26 s (36 k-points) on 4 vCPUs (AMD EPYC), summing to 89 s.", "Our DFT code, r²SCAN single point with band energies, 2 runs (cell with vacuum): 44 s (56 atoms, 12 k-points, bands at 21 k-points) and 47 s (84 atoms, 6 k-points, bands at 15 k-points) on 16 vCPUs (AMD EPYC).", "Our DFT code, r²SCAN single point with band energies, 2 runs (28 atoms, bands at 1 k-point): 12 s (20 k-points) and 16 s (24 k-points) on 4 vCPUs (AMD EPYC).", "Our DFT code, HSE06 single point with band energies (28 atoms, 20 k-points, bands at 2 k-points): 2.3 min on 16 vCPUs (AMD EPYC).", "Our DFT code, HSE06 single point, 2 runs (4 k-points, cell with vacuum): 4.0 min (28 atoms) and 27 min (56 atoms) on 16 vCPUs (AMD EPYC).", "Together these used 17 vCPU-hours.", "These runs were for 3 cuts of its faces together."]}}